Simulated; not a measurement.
{"formula": "CaV2O4", "space_group": "P2_1/m", "property": "surface energy and band edges", "of": {"face": "(0 0 1)", "terminations": ["VO2, with CaVO2 at 1.47 Å beneath it as cut", "CaVO2, with VO2 at 1.47 Å beneath it as cut"]}, "method": {"name": "r²SCAN+U (U = 1 eV on V) on a slab", "program": "dft"}, "notes": ["The cut breaks 14.1 V–O (2.00 to 2.08 Å) and 7.0 Ca–O (2.38 to 2.39 Å) bonds per nm², for the two new faces together.", "The slab's two sides differ, so its energy and stress are their means, and any pair of numbers is in the order of the terminations.", "In the slab's middle, the orbitals that have a U started from the crystal's own filling. Near its faces they went on from a thinner slab's, which had started from that too. The free atoms were slightly shaken. The outer ions' other fillings weren't searched, and one may lie lower.", "The slab is bare and stoichiometric. A learned potential (PET-OMat) chose its cut and starting positions, from which r²SCAN+U relaxed it, with its middle held.", "The remaining notes are on the crystal's structure and ground state.", "In our tests on oxides, the gap in r²SCAN with a U missed measured ones by 0.5 eV on average, and was about as often too wide as too narrow.", "r²SCAN+U can choose the wrong magnetic order, or give one to a crystal that really has none."], "caution": "Some of these results are doubtful; see the notes after them.", "structure": {"cell": {"a": 5.117, "b": 11.111, "c": 5.898, "beta": 90.62}, "sites": [["Ca", "2e", 0.1586, 0.25, 0.2589], ["Ca", "2e", 0.5309, 0.25, 0.762], ["V", "2a", 0, 0, 0], ["V", "2c", 0, 0, 0.5], ["V", "4f", 0.4886, 0.5103, 0.7502], ["O", "4f", 0.1557, 0.5995, 0.749], ["O", "4f", 0.18, 0.588, 0.2505], ["O", "4f", 0.3372, 0.104, 0.5133], ["O", "4f", 0.3372, 0.1048, 0.0053]], "relaxed_in": "r²SCAN+U (U = 1 eV on V)", "starting_structure": "a calculated one from the Materials Project", "slab": {"atoms": 168, "thickness_A": 17.7, "surface_cell": {"a": 10.23, "b": 11.11, "gamma": 90.0}}}, "values": {"mean_surface_energy_J_per_m2": null, "ionisation_energy_eV": null, "electron_affinity_eV": null}, "ground_state": {"method": "r²SCAN+U", "program": "dft", "energy_above_hull_meV_per_atom": 23, "magnetic_order": "antiferromagnetic"}, "notes_on_the_results": {"notes": ["Those differ slightly, which adds to the error of any difference between the runs, and can by itself fail a check.", "The slab, or the cell that it's set against, may not have kept the crystal's state of spins and orbitals. So its figures are unreliable, and none is given as a value.", "The remaining notes are on the crystal's structure and ground state.", "The crystal's relaxation began in space group P2_1 with 28 atoms in the primitive cell, and ended within 0.03 Å of the higher symmetry of space group P2_1/m.", "The crystal lies 23 meV per atom above another structure of this formula, one from the Materials Project in space group P2_1/c."], "on_the_method": {"known_error": "None applies, since it gives no value."}}, "run_times": {"this_property": ["The learned potential PET-OMat, first guess at the structure, which DFT may not use (56 atoms): 11 s on 4 vCPUs (AMD EPYC).", "The learned potential PET-OMat, screening and relaxations of candidate slabs, 6 runs: from 9 s (at most 96 atoms) to 8.0 min (at most 200 atoms, 9 faces) on 16 vCPUs, summing to 14 min.", "r²SCAN+U single point, 3 runs (spin-polarised, cell with vacuum): from 21 min (280 atoms, 4 k-points) to 70 min (168 atoms, 30 k-points) on 32 vCPUs (AMD EPYC), summing to 2.3 h.", "r²SCAN+U single point, 12 runs (spin-polarised): from 26 s (56 atoms, 20 k-points) to 21 min (168 atoms, 4 k-points, cell with vacuum) on 16 vCPUs (AMD EPYC), summing to 70 min.", "r²SCAN+U relaxation in a fixed cell, 9 runs (spin-polarised): from 2.2 min (56 atoms, 24 k-points, 6 steps) to 93 min (168 atoms, 6 k-points, cell with vacuum, 39 steps) on 16 vCPUs (AMD EPYC), summing to 2.8 h.", "r²SCAN+U single point, with its SCF unconverged (168 atoms, 4 k-points, spin-polarised, cell with vacuum): 42 min on 32 vCPUs (AMD EPYC).", "r²SCAN+U single point (168 atoms, 4 k-points, spin-polarised, cell with vacuum): 16 h on 32 vCPUs (AMD EPYC).", "r²SCAN+U single point with band energies, 2 runs (spin-polarised): 22 s (56 atoms, 12 k-points, bands at 1 k-point) and 16 min (168 atoms, 9 k-points, bands at 14 k-points, cell with vacuum) on 16 vCPUs (AMD EPYC).", "HSE06 single point with band energies (56 atoms, 12 k-points, bands at 2 k-points, spin-polarised): 1.9 min on 32 vCPUs (AMD EPYC).", "Together these used 677 vCPU-hours.", "These runs were for 4 cuts of its faces together."]}}